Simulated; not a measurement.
{"formula": "ZnGaCrO4", "space_group": "Imma", "property": "effective masses", "method": {"name": "r²SCAN+U without spin–orbit coupling or phonons, as the bare bands' conductivity masses, averaged over each edge's carriers at 300 K", "program": "The DFT code and BoltzTraP2 26.3.1"}, "notes": ["A carrier's mass is the harmonic mean over directions.", "The distance to the next band is the least at one k-point, among the states within 0.1 eV of the edge.", "The moments are held in their order, which a real crystal may have lost at 300 K. Another order, even of nearly the same energy, can halve or double a heavy mass.", "These masses can depend strongly on the U, and with the same U two codes differed by a quarter in one of our tests. Real carriers in such a crystal may hop as small polarons, which are left out.", "The remaining notes are on the crystal's structure and ground state.", "In our tests on oxides, the gap in r²SCAN with a U missed measured ones by 0.5 eV on average, and was about as often too wide as too narrow.", "r²SCAN+U can choose the wrong magnetic order, or give one to a crystal that really has none."], "caution": "Some of these results are doubtful; see the notes after them.", "values": {"electron_mass_mₑ": 0.35, "electron_masses_by_direction_mₑ": {"along c": 0.34, "along b": 0.34, "along a": 0.36}, "electron_density_of_states_mass_mₑ": 0.34, "effective_density_of_conduction_states_at_300_K_per_cm3": 5e+18, "distance_to_the_next_conduction_band_of_its_spin_eV": 0.87, "hole_mass_mₑ": 6.6, "hole_masses_by_direction_mₑ": {"along b": 3.0, "along a": 14, "along c": 20}, "hole_density_of_states_mass_mₑ": 12, "effective_density_of_valence_states_at_300_K_per_cm3": 9.8e+20, "distance_to_the_next_valence_band_of_its_spin_eV": 0.0}, "structure": {"cell": {"a": 5.895, "b": 5.868, "c": 8.363}, "sites": [["Zn", "4e", 0, 0.25, 0.6248], ["Ga", "4c", 0.25, 0.25, 0.25], ["Cr", "4a", 0, 0, 0], ["O", "8h", 0, 0.023, 0.2383], ["O", "8i", 0.2288, 0.25, 0.0129]], "relaxed_in": "r²SCAN+U (U = 1 eV on Cr)", "starting_structure": "a calculated one from the Alexandria database"}, "ground_state": {"method": "r²SCAN+U", "program": "dft", "energy_above_hull_meV_per_atom": 4, "magnetic_order": "antiferromagnetic"}, "notes_on_the_results": {"notes": ["The magnetic cell is twice as large as the crystal's primitive cell. That folds the bands, so the next band can be the same one, brought from another wavevector."], "on_the_method": {"known_error": "We have no test on magnets or on bands as narrow as its holes', whose masses depend strongly on the functional and the U, and whose real carriers often hop as small polarons."}}, "run_times": {"this_property": ["r²SCAN+U single point with band energies, 6 runs (28 atoms, 192 k-points, spin-polarised): from 35 s (bands at 57 k-points) to 97 s (bands at 320 k-points) on 16 vCPUs (AMD EPYC), summing to 6.8 min.", "BoltzTraP2, band interpolation and Boltzmann transport (28 atoms, 14 bands, 629 irreducible k-points): 40 s on 4 vCPUs (AMD EPYC).", "Together these used 1.9 vCPU-hours."]}}